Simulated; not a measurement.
{"formula": "ZnGa2Te3S", "space_group": "P1", "property": "electric field gradients and quadrupole couplings", "method": {"name": "r²SCAN+rVV10", "program": "dft", "known_error": "In our tests on 74 crystals, 83 quadrupole couplings of various elements lay typically 10% from the measured ones, and within 25% four times in five, though small ones can be far off."}, "notes": ["The gradients are for atoms at rest. Vzz is the tensor's principal value of largest size. A coupling is the size of eQVzz/h, for the isotope's tabulated quadrupole moment Q (Stone, IAEA, INDC(NDS)-0833, 2021). A site's number counts its element's sites in the structure's order.", "Spin–orbit coupling is left out, which can move the gradients at and beside Te. In our tests it moved some heavy elements' by next to nothing, and Bi's in Bi₂Se₃ by over half.", "The remaining notes are on the crystal's structure and ground state.", "The gap in r²SCAN+rVV10 is typically 20 to 30% too narrow, by our tests.", "With spin–orbit coupling a gap in r²SCAN+rVV10 is usually too narrow, so it needn't be nearer the real one than the gap without."], "caution": "Some of these results are doubtful; see the notes after them.", "structure": {"cell": {"a": 5.817, "b": 5.843, "c": 6.986, "alpha": 114.53, "beta": 113.03, "gamma": 91.38}, "sites": [["Zn", "1a", 0, 0, 0], ["Ga", "1a", 0.5345, 0.5364, 0.0028], ["Ga", "1a", 0.7601, 0.3014, 0.5267], ["Te", "1a", 0.147, 0.1331, 0.7376], ["Te", "1a", 0.3871, 0.8898, 0.2806], ["Te", "1a", 0.9236, 0.4291, 0.2779], ["S", "1a", 0.6452, 0.6459, 0.7617]], "relaxed_in": "r²SCAN+rVV10", "starting_structure": "a calculated one from the Open Quantum Materials Database"}, "values": {"sites": {"Zn": {"Vzz_1e21_V_per_m2": 1.19, "asymmetry": 0.99, "isotope": "67Zn", "quadrupole_coupling_size_MHz": 3.52, "highest_NQR_line_MHz": 0.933}, "Ga1": {"Vzz_1e21_V_per_m2": -0.77, "asymmetry": 0.64, "Vzz_axis": "at 48° to its shortest bond (to S)", "isotope": "69Ga", "quadrupole_coupling_size_MHz": 3.17, "highest_NQR_line_MHz": 1.69}, "Ga2": {"Vzz_1e21_V_per_m2": 0.77, "asymmetry": 0.17, "Vzz_axis": "at 77° to its shortest bond (to S)", "isotope": "69Ga", "quadrupole_coupling_size_MHz": 3.2, "highest_NQR_line_MHz": 1.61}, "Te1": {"Vzz_1e21_V_per_m2": -30.5, "asymmetry": 0.47}, "Te2": {"Vzz_1e21_V_per_m2": -30.5, "asymmetry": 0.59}, "Te3": {"Vzz_1e21_V_per_m2": -29.7, "asymmetry": 0.55}, "S": {"Vzz_1e21_V_per_m2": -10.1, "asymmetry": 0.48, "isotope": "33S", "quadrupole_coupling_size_MHz": 16.9, "highest_NQR_line_MHz": 8.8}}}, "ground_state": {"method": "r²SCAN+rVV10", "program": "dft", "energy_above_hull_meV_per_atom": 29, "magnetic_order": "none"}, "notes_on_the_results": {"notes": ["By Löwdin's projections, Ga1's p orbital along the axis of Vzz holds 0.62 electrons, and the two across it 0.62 each on average; Ga2's p orbital along the axis of Vzz holds 0.63 electrons, and the two across it 0.62 each on average. These counts move charge from anions to cations, so they compare only between sites with like neighbours, and to about 0.03 electron. In our tests an imbalance of under 0.2 electron followed the gradient poorly.", "Where the asymmetry is near 1, Vzz's sign and axis say little."]}, "run_times": {"this_property": ["r²SCAN+rVV10 single point with electric field gradients (7 atoms, 240 k-points): 15 s on 16 vCPUs (AMD EPYC).", "r²SCAN+rVV10 single point (7 atoms, 240 k-points): 20 s on 16 vCPUs (AMD EPYC).", "Together these used 9.3 vCPU-minutes."]}}